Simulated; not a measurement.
{"formula": "LiTbSe2", "space_group": "R-3m", "property": "doping limits", "method": {"name": "r²SCAN supercells of the charged native defects, at one k-point, corrected for their size, and set against HSE06's band edges", "program": "VASP 6.6.1, with our DFT code for the band edges and the permittivity, and pydefect 0.10.1 for the correction", "known_error": "Where two crystals' limits differed by 0.75 eV or more, the one with the lower value had reached the higher measured carrier density in 26 of 26 p-type pairs, mostly against three oxides, and 36 of 47 n-type ones, and in wide gaps the limits can be too hopeful by 0.7 eV or more."}, "notes": ["The limits are from vacancies of Li, Tb and Se; interstitial Li, Tb and Se; the antisites Se on Li, Se on Tb, Li on Se, Tb on Se, Tb on Li and Li on Tb. Net charges are in brackets, with any spin. With its electrons paired, each is taken at its usual charges, or, if it has none, at growing charges of both signs, up to one that is too great for it, and beyond 4 only as far as its ions' full charges lead. Unpaired electrons are tried where one of those states has a level for them. A listed state needn't be the defect's stable one anywhere in the gap, and at a high charge may include carriers that the host traps beside it. The supercell has 48 atoms, and its images lie 10.7 Å apart. There, at one mean-value k-point, away from Γ, VASP relaxed 63 defect structures with PBEsol, and then, with r²SCAN, each defect's best at each charge that it held. A relaxation stops, often at its first step in the second functional, once it is predicted to gain under 4 meV more in the first or 8 meV in the second, and that gain is counted. One that runs out of steps may have up to 50 meV left. The size correction (after Kumagai and Oba) uses a static permittivity of 17 to 21 by axis.", "A limit is the Fermi level at which the first of these native defects costs nothing, and says nothing of whether a dopant dissolves or is shallow.", "The remaining notes are on the crystal's structure and ground state.", "Tb is calculated as trivalent, with its 4f electrons held in the core, so their moment and levels are left out. Its PAW file is pslibrary's, regenerated with an added f projector that was set by agreement with VASP.", "The gap in r²SCAN is typically 20 to 30% too narrow, by our tests."], "caution": "The crystal's structure or ground state is in some doubt; see the notes after the results.", "structure": {"cell": {"a": 4.074, "c": 19.484}, "sites": [["Li", "3a", 0, 0, 0], ["Tb", "3b", 0, 0, 0.5], ["Se", "6c", 0, 0, 0.2507]], "relaxed_in": "r²SCAN", "starting_structure": "a calculated one from the Materials Project"}, "values": {"host_band_gap_eV": 2.31, "p_type_limit_above_valence_band_eV": 0.51, "n_type_limit_below_conduction_band_eV": -0.42, "growth_for_these_limits": "the best for each doping"}, "ground_state": {"method": "r²SCAN", "program": "our DFT code", "energy_above_hull_meV_per_atom": 0, "magnetic_order_without_4f_moments": "none"}, "notes_on_the_results": {"notes": ["Aligned by the mean electrostatic potential, HSE06's valence-band top lies 0.28 eV below r²SCAN's, and its conduction-band bottom 0.09 eV above r²SCAN's, whose gap is 1.94 eV with the supercell's settings. The 4f electrons of Tb are held in the core, so any band edge, level or trapping that they would bring is left out. The chemical potentials are bounded by the crystal's competing phases, calculated in our DFT code with r²SCAN at 0 K. Any lower form of its own formula is ignored.", "p-type limit: 0.51 eV, counted from the valence-band top into the gap. With the Fermi level there, Tb on Li (2+) costs nothing. This is in the growth that favours p-type doping most, with chemical potentials, counted from the elements at 0 K, of −2.14 eV for Li, −5.70 eV for Tb and 0.00 eV for Se, in equilibrium with elemental Se and solid Li₂Se from the Materials Project.", "In that growth, with the Fermi level at the valence-band top, the formation energies, in the order in which the donors would pin it, are −1.02 eV for Tb on Li (2+), −0.05 eV for interstitial Li (+), 0.70 eV for Se on Li (3+), 0.84 eV for interstitial Tb (3+), 0.37 eV for Se on Tb (+), 0.94 eV for the Se vacancy (2+), 1.57 eV for Li on Se (3+), 1.17 eV for Se on Li (2+, spin 1/2), 4.36 eV for Tb on Se (5+), 4.63 eV for Tb on Se (4+, spin 1/2), 2.70 eV for Li on Se (2+, spin 1/2), 1.56 eV for Se on Li (+), 5.76 eV for Tb on Se (3+), 7.53 eV for Tb on Se (2+, spin 1/2), 4.48 eV for Li on Se (+) and 9.92 eV for Tb on Se (+). Tb on Li (2+) has 6 Se at 2.84 Å, where Li had 6 Se at 2.85 Å.", "n-type limit: −0.42 eV, counted from the conduction-band bottom into the gap, and so inside the band. Only with the Fermi level there would Li on Tb (2−) cost nothing. This is in the growth that favours n-type doping most, with chemical potentials, counted from the elements at 0 K, of −0.64 eV for Li, −1.18 eV for Tb and −3.01 eV for Se, in equilibrium with solid Li₂Se from the Materials Project and solid Li₃Tb₅Se₈ from Alexandria. The limit depends on how stable solid Li₃Tb₅Se₈ really is, for which only a predicted structure was used.", "In that growth, with the Fermi level at the conduction-band bottom, the formation energies, in the order in which the acceptors would pin it, are 0.84 eV for Li on Tb (2−), 0.64 eV for the Li vacancy (−), 2.09 eV for the Tb vacancy (3−), 6.42 eV for Se on Tb (5−), 6.33 eV for Se on Tb (4−, spin 1/2), 4.75 eV for Se on Li (3−), 5.97 eV for Se on Tb (3−), 4.40 eV for interstitial Se (2−), 5.06 eV for Se on Li (2−, spin 1/2), 7.07 eV for Se on Tb (2−, spin 1/2), 4.69 eV for Tb on Se (−, spin 2), 4.85 eV for interstitial Se (−, spin 1/2), 5.06 eV for Se on Li (−) and 8.07 eV for Se on Tb (−). Where a defect costs more at a greater charge, by these energies it never takes that charge with the Fermi level in the gap. Li on Tb (2−) has 6 Se at 2.88 to 2.91 Å, where Tb had 6 Se at 2.87 Å.", "Se on Tb (3+) and Se on Tb (2+) are left out, since each doesn't hold that charge here, and takes electrons from the valence band or from distant atoms. The Se vacancy (2−), the Se vacancy (−), Li on Se (−), Tb on Se (3−) and Tb on Se (2−) are left out, since each doesn't hold that charge here, and gives electrons to the conduction band or to distant atoms. Whether a defect holds a charge was tested only in PBEsol or r²SCAN, so a state that is left out might be held with the Fermi level between r²SCAN's band edge and HSE06's. The n-type limit lies beyond r²SCAN's own band edge, so such a state could pin the Fermi level sooner. A hole or an electron in a wide orbital that is made of a band's own states is taken to move with that band's edge from r²SCAN to HSE06. The formation energies above include that change, which is 0.18 eV for Tb on Se (+) and 0.18 eV for Tb on Se (−, spin 2).", "The remaining notes are on the crystal's structure and ground state.", "Learned potentials relaxed some other structures of this formula and put them higher, and DFT didn't calculate them, so one may still be lower."]}, "run_times": {"this_property": ["Our DFT code, r²SCAN single point (4 atoms, 108 k-points): 7 s on 4 vCPUs (AMD EPYC).", "Our DFT code, HSE06 single point with band energies (4 atoms, 108 k-points, bands at 1 k-point): 25 s on 16 vCPUs (AMD EPYC).", "Our DFT code, r²SCAN single point with band energies (4 atoms, 196 k-points, bands at 4 k-points): 8 s on 4 vCPUs (AMD EPYC).", "Our DFT code, r²SCAN DFPT Γ-point phonons, permittivity and Born charges with their ground state (4 atoms, 108 k-points, 864-point k-mesh for the field's response in a reduced basis, 1,176-point k-mesh for the sum of the electric susceptibility): 3.1 min on 4 vCPUs (Intel Xeon 6975P-C).", "Our DFT code, r²SCAN DFPT Γ-point phonons with their ground state (4 atoms, 392 k-points): 1.7 min on 4 vCPUs (Intel Xeon 6975P-C).", "pydefect, finite-size charge corrections, 95 runs: 2 to 4 s each on 4 vCPUs, summing to 3.9 min.", "Its runs, timed or not, include those on the perfect crystal, and any on an element, but not those behind its hull of competing phases."]}}